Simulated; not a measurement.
{"title": "First ligand exchange, on hydroxylated monoclinic HfO₂(001), with 7.6 bridging OH per nm²: SiH₃(NiPr₂) binds at O–H and loses NiPr₂ as HNiPr₂", "sort": "first ligand exchange", "process": "Steps of this sort occur in a precursor's half-cycle of atomic layer deposition. These molecules and this surface are one of many combinations that were calculated for comparison, and need not be a working process.", "equation": "O–H* + SiH₃(NiPr₂) → O–SiH₃* + HNiPr₂", "notation": "A star marks what is bound to the surface. NiPr₂ is diisopropylamido.", "surface": "hydroxylated monoclinic HfO₂(001), with 7.6 bridging OH per nm²", "molecules": ["SiH₃(NiPr₂), (diisopropylamino)silane (DIPAS)", "HNiPr₂, diisopropylamine"], "series": [{"series": "on several surfaces: SiH₃(NiPr₂) binds at X–H and loses NiPr₂ as HNiPr₂", "what_changes": "the surface", "here": "hydroxylated monoclinic HfO₂(001), with 7.6 bridging OH per nm²"}], "method": {"slab": "The slab was cut from the bulk crystal, with 4 trilayers, of which the lowest is held. Water was split on it, at places that were sought with the learned potential PET-MAD and ranked in r²SCAN+rVV10. Its back has the same ending, which is held too. The cell has r²SCAN+rVV10's own lattice constants. For this record DFT relaxed all but the 36 held atoms of the slab's 120 (Hf₃₂H₁₆O₇₂), in a periodic cell of 10.18 by 10.37 Å at 90° (1.06 nm²) that is 30 Å high. Any DFT that went into making the slab beforehand, as for its lattice constants, was done in our DFT code, another plane-wave PAW code.", "dft": "Plane-wave PAW DFT in VASP 6.6.1, with a cutoff of 500 eV, the Γ point alone, Gaussian smearing of 0.01 eV and a dipole correction. Each gas is one molecule in a box, at the same cutoff. The PAW datasets are VASP's C_GW_new, H_GW, Hf_sv_GW, N_GW_new, O_GW_new and Si, whose projectors are applied in real space on slabs. Structures were converged on r²SCAN+rVV10's own forces, to 0.03 eV/Å unless a doubt says otherwise, by our optimiser, in which a learned potential only chooses the next point. Each energy is then a single point from a fresh start, with its total moment held at a whole number. Where a closed shell on a slab had orbitals that polarise easily, or a narrow gap, a start with opposed moments was tried too, and a triplet if that won, if the gap was narrow or, in r²SCAN+rVV10, if one atom had filled and empty levels close together. A molecule with a small gap was tried at other total moments. Other methods began from r²SCAN+rVV10's moments, and on a slab kept an open shell's total. The lowest state is given, and that search can miss a lower one. The values in HSE06-D3(BJ), rev-vdW-DF2 and RPBE are such single points on r²SCAN+rVV10's structures, and not those methods' own minima or saddles. RPBE has no dispersion term, so can put a state that dispersion binds, as it does a large adsorbed molecule, far too high. Short launches in RPBE start each run, seed its spins, and print the charges of r²SCAN+rVV10's orbitals, which they then hold still. Their energies and forces, of which VASP can warn, aren't used.", "search": "Paths were searched with the potential PET-MAD (PET-MAD-S 1.6, learned from r²SCAN without spin), with D3(BJ) added. From 9 choices of reacting atoms it relaxed 224 poses with the bonds half made, tried to climb from 32 of them to saddles, and drove the bonds from 20 other starts, and found 41 paths, repeats included. The choices were of these sorts: at an OH bonded to two Hf, with that group's own hydrogen; at an OH bonded to two Hf, with the proton of a neighbour, an OH bonded to two Hf; at an O atom bonded to two Hf, with the proton of a neighbour, an OH bonded to two Hf. A second learned potential made 186 further searches for saddles and relaxed 200 poses of the adsorbed gas. 8 of the lowest paths were then tried in DFT. The record gives one that runs downhill from the gas if there is one, and otherwise the lowest, preferring those without side reactions. Each saddle has a negative curvature in DFT, and was followed down on both sides. A lower path, or another reaction altogether, may exist. Any barrier between the gas and the path's start wasn't searched for in DFT.", "zero_point_terms": "They are harmonic, from the vibrations of 13 atoms at and around the reacting bonds, with all the others held. Each is for r²SCAN+rVV10's own states, and needn't suit a method whose value is between others. None is given for a value whose free molecule isn't wholly among those atoms. DFT's are from central differences of 0.03 Å, which soften the turning of an X–H, so that a free H₂'s or HF's reads up to about 200i cm⁻¹. "}, "known_errors": ["This sort of step missed our check against measurements. Against 4 measured apparent activation energies, of silanes with silica's OH and of water with Al–CH₃, with zero-point terms added, r²SCAN+rVV10 was off by 0.27 eV on average (31% of their mean size), and too low in 2. On the same structures the error was 0.26 eV (30%) in HSE06-D3(BJ), 0.28 eV (33%) in rev-vdW-DF2, 0.48 eV (56%) in RPBE. Of 5 differences over 0.3 eV between those cases, r²SCAN+rVV10 had the right sign in 3, and was off by 0.45 eV (55%) on average. One reference was measured in supercritical CO₂, and one is our slope through two measured rates. No barrier of a metal precursor, or on a nitride, was checked. As a rough test of energies, one molecule's ligand exchanges in r²SCAN+rVV10 released this share of a whole cycle's measured heat, which includes the film's condensation: 72% for Al₂O₃. These checks, and any counts of repeated searches, are from calculations in our DFT code, another code. On our DFT code's structures for 81 cases, VASP's barriers and energies differed from that code's by a mean 0.016 eV in r²SCAN+rVV10 (1.4% of their mean size), by 0.009 eV or less in HSE06-D3(BJ) and RPBE (under 1%), and by 0.031 eV in rev-vdW-DF2 (3%). In the 38 quickest of 64 cases that were repeated whole, r²SCAN+rVV10's values differed by a median 0.013 eV (1%). But three of those searches ended with another path or site, and had values up to fourfold, or 1.5 eV, apart.", "In 97 random steps of this kind, searched with one potential, a second search with twice the tries found a path more than 0.1 eV lower, or one with no barrier, in 16, where barriers averaged 0.9 eV. Three slower ones hadn't ended, and neither search can find a mechanism that wasn't among its routes.", "In our DFT code, a finer k-mesh moved barriers and reaction energies by under 0.01 eV on average (under 1%), and by 0.17 eV at most.", "Energies are electronic ones, extrapolated to no smearing, with no zero-point, thermal or entropy terms and no spin–orbit coupling. They hold for this slab and coverage, and the slab's size wasn't varied for this case."], "doubts": ["Some of these results are doubtful; see the notes after them."], "reacting_bonds": {"site_and_mechanism": "at an OH bonded to two Hf, with that group's own hydrogen", "bonds_to_form": ["H118–N128", "Si121–O113"], "bonds_to_break": ["O113–H118"], "bonds_free_to_break_or_stay": ["Si121–N128"]}, "outcome": "Three saddles were found on the path. The path's largest rise is from the path's end to the products apart.", "values": [{"quantity": "barrier, with further reactions", "definition": "The energy of saddle 2 less that of intermediate 2. It's the path's largest rise from a minimum to a later saddle. In RPBE, another of the path's saddles or minima gives a larger value, which is the one given. It isn't that of the equation as written, since other bonds have changed too (in saddle 2, Si121–H123 parted).", "eV": {"r²SCAN+rVV10": 0.31, "HSE06-D3(BJ)": 0.25, "rev-vdW-DF2": 0.32, "RPBE": 0.43}, "agreement": "The slab's 3 methods with dispersion span 0.07 eV, or 23% of r²SCAN+rVV10's value.", "zero_point_term_to_add_eV": {"r²SCAN+rVV10": -0.04}}, {"quantity": "saddle's energy from the gas", "definition": "The energy of saddle 1 less that of the reactants apart. It's negative where the saddle lies below the gas's level.", "eV": {"r²SCAN+rVV10": -1.01, "HSE06-D3(BJ)": -1.14, "rev-vdW-DF2": -0.8, "RPBE": 0.93}, "agreement": "The slab's 3 methods with dispersion agree on the sign, and span 0.34 eV, or 34% of r²SCAN+rVV10's value. RPBE, without dispersion, has the opposite sign to r²SCAN+rVV10."}, {"quantity": "reverse barrier", "definition": "The energy of saddle 1 less that of the path's end. It's the largest such rise on the way back from the path's end.", "eV": {"r²SCAN+rVV10": 0.62, "HSE06-D3(BJ)": 0.64, "rev-vdW-DF2": 0.58, "RPBE": 0.77}, "agreement": "The slab's 3 methods with dispersion span 0.06 eV, or 10% of r²SCAN+rVV10's value.", "zero_point_term_to_add_eV": {"r²SCAN+rVV10": -0.14}}, {"quantity": "largest rise", "definition": "Each method's own largest rise from one state to a later one, between the reactants and the products, among the states that it calculated. In r²SCAN+rVV10 it's from the path's end to the products apart.", "eV": {"r²SCAN+rVV10": 0.78, "HSE06-D3(BJ)": 0.86, "rev-vdW-DF2": 0.65, "RPBE": 1.02}, "agreement": "The slab's 3 methods with dispersion span 0.21 eV, or 27% of r²SCAN+rVV10's value."}, {"quantity": "adsorption energy", "definition": "The energy of the path's start less that of the reactants apart. It's negative where the gas binds, before it reacts. Only places near the reacting sites were searched.", "eV": {"r²SCAN+rVV10": -1.1, "HSE06-D3(BJ)": -1.26, "rev-vdW-DF2": -0.86, "RPBE": 0.82}, "agreement": "The slab's 3 methods with dispersion agree on the sign, and span 0.40 eV, or 36% of r²SCAN+rVV10's value. RPBE, without dispersion, has the opposite sign to r²SCAN+rVV10."}, {"quantity": "reaction energy", "definition": "The energy of the products apart less that of the reactants apart. It's negative where the step releases energy. The surface after was relaxed from this path's end, and may not be in its lowest form.", "eV": {"r²SCAN+rVV10": -0.85, "HSE06-D3(BJ)": -0.92, "rev-vdW-DF2": -0.73, "RPBE": -0.41}, "agreement": "The slab's 3 methods with dispersion agree on the sign, and span 0.19 eV, or 22% of r²SCAN+rVV10's value. RPBE, without dispersion, has the same sign as r²SCAN+rVV10."}, {"quantity": "reaction energy to the lowest product found", "definition": "The same equation's energy, to the lowest product of a separate search over sites and conformers, which a learned potential proposed and DFT relaxed. No path to that product was calculated. This case's series take this value. Its route or site, before it relaxed: at an OH bonded to two Hf, with the proton of a neighbour, an OH bonded to two Hf. In it O103 is bonded to H118, Hf98 and Hf93; O113 is bonded to Si121, Hf97 and Hf93; H118 is bonded to O103; Si121 is bonded to H124, H123, H122 and O113.", "eV": {"r²SCAN+rVV10": -0.94, "HSE06-D3(BJ)": -0.98, "rev-vdW-DF2": -0.87, "RPBE": -0.66}, "agreement": "The slab's 3 methods with dispersion agree on the sign, and span 0.11 eV, or 12% of r²SCAN+rVV10's value. RPBE, without dispersion, has the same sign as r²SCAN+rVV10."}, {"quantity": "reaction energy before anything leaves", "definition": "The energy of the path's end less that of the reactants apart.", "eV": {"r²SCAN+rVV10": -1.63, "HSE06-D3(BJ)": -1.78, "rev-vdW-DF2": -1.38, "RPBE": 0.16}, "agreement": "The slab's 3 methods with dispersion agree on the sign, and span 0.40 eV, or 25% of r²SCAN+rVV10's value. RPBE, without dispersion, has the opposite sign to r²SCAN+rVV10."}, {"quantity": "desorption energy of what leaves", "definition": "The energy of the products apart less that of the path's end. It includes the surface's relaxation afterwards, and no barrier to it was searched for.", "eV": {"r²SCAN+rVV10": 0.78, "HSE06-D3(BJ)": 0.86, "rev-vdW-DF2": 0.65, "RPBE": -0.56}, "agreement": "The slab's 3 methods with dispersion agree on the sign, and span 0.21 eV, or 27% of r²SCAN+rVV10's value. RPBE, without dispersion, has the opposite sign to r²SCAN+rVV10."}], "rate_constants": {"about": "log₁₀ of rates in s⁻¹ over one saddle at one site, by harmonic transition-state theory. Each takes its method's energies, and r²SCAN+rVV10's quantum vibrations of the atoms that the zero-point terms cover, with those under 50 cm⁻¹ raised to that. The spread is that of the methods with dispersion. It isn't the whole error, since tunnelling, other paths, anharmonic motion and the other atoms' entropy are left out. None is given where a barrier is too low for the theory, or from a molecule that the method binds by under 3kT. They haven't been checked against measurements, and aren't rates of growth or etching.", "tables": [{"of": "Backwards from the path's end over saddle 1. The molecule can desorb instead, so this doesn't rank gases by how readily they react.", "rates": [{"celsius": 100, "log10_per_second": {"r²SCAN+rVV10": 6.1, "HSE06-D3(BJ)": 5.8, "rev-vdW-DF2": 6.6, "RPBE": null}, "spread_in_decades": 0.8}, {"celsius": 200, "log10_per_second": {"r²SCAN+rVV10": 7.5, "HSE06-D3(BJ)": 7.3, "rev-vdW-DF2": 7.9, "RPBE": null}, "spread_in_decades": 0.6}, {"celsius": 300, "log10_per_second": {"r²SCAN+rVV10": 8.5, "HSE06-D3(BJ)": 8.2, "rev-vdW-DF2": 8.8, "RPBE": null}, "spread_in_decades": 0.6}, {"celsius": 400, "log10_per_second": {"r²SCAN+rVV10": 9.1, "HSE06-D3(BJ)": 8.9, "rev-vdW-DF2": 9.4, "RPBE": null}, "spread_in_decades": 0.5}]}]}, "notes": ["Where two minima follow each other on the path, the saddle between them wasn't located. They can differ in conformation or in bonding.", "HSE06-D3(BJ)'s exact exchange is on VASP's coarser grid (PRECFOCK = Fast). "], "states": {"about": "All of these are r²SCAN+rVV10's, unless a key names another method. An atom's number is its place in the cell, and a bonded neighbour is any atom within about 1.3 times the sum of the covalent radii, which at a saddle can be a mere contact. Energies count from the surface before the step, with any arriving gas far away. An imaginary wavenumber is from DFT's curvature along a direction that the optimiser's model gave, so its size is roughly a lower limit. Stiff vibrations are the harmonic ones above 1300 cm⁻¹, of the atoms around the reacting bonds alone. A slab's gap and edges are those of the whole thin slab at its k-points, surface states and underside included, so they aren't the material's own. Where a molecule has no bound empty level, its LUMO is a state of its box. The dipole is the whole cell's, and is positive where its positive end is on top. Bader's charges are from VASP's smooth valence density, in basins that critic2 found, and in tests lay up to 0.23 e from those of our DFT code (about 6% of Si's, and 10% of H's). ", "in_order": [{"state": "the surface before the step", "is": "a minimum", "lengths_Å": {"O113–H118": 0.96}, "stiff_vibrations_per_cm": [3817], "bonded_neighbours_Å": {"O113": "H118 0.96, Hf97 2.13, Hf93 2.19", "H118": "O113 0.96"}, "bader_charges_e": {"O113": -1.29, "H118": 0.63}, "gap_eV": {"r²SCAN+rVV10": 4.8, "HSE06-D3(BJ)": 5.94}, "band_edges_from_the_vacuum_eV": {"r²SCAN+rVV10": {"highest_filled": -7.11, "lowest_empty": -2.31}, "HSE06-D3(BJ)": {"highest_filled": -7.85, "lowest_empty": -1.92}}, "dipole_e_Å": -0.01}, {"state": "the arriving gas", "is": "a molecule of SiC₆H₁₇N", "lengths_Å": {"Si121–N128": 1.72}, "stiff_vibrations_per_cm": [1367, 1401, 2144, 2209, 2221, 2992, 3025], "bonded_neighbours_Å": {"Si121": "H123 1.48, H124 1.48, H122 1.49, N128 1.72", "N128": "C126 1.47, C129 1.47, Si121 1.72"}, "bader_charges_e": {"Si121": 2.74, "N128": -1.56}, "homo_lumo_gap_eV": {"r²SCAN+rVV10": 4.94, "HSE06-D3(BJ)": 5.33}}, {"state": "the path's start", "is": "a minimum", "energy_eV": -1.1, "lengths_Å": {"H118–N128": 1.67, "Si121–O113": 3.04, "O113–H118": 1.01, "Si121–N128": 1.77}, "stiff_vibrations_per_cm": [1359, 1390, 1444, 2013, 2087, 2727, 3032, 3061], "bonded_neighbours_Å": {"O113": "H118 1.01, Hf97 2.10, Hf93 2.11", "H118": "O113 1.01", "Si121": "H122 1.50, H124 1.51, H123 1.75, O105 1.72, N128 1.77", "N128": "C129 1.49, C126 1.50, Si121 1.77"}, "bader_charges_e": {"O113": -1.35, "H118": 0.66, "Si121": 2.89, "N128": -1.47, "sum over the atoms from the gas": 0.2}, "gap_eV": {"r²SCAN+rVV10": 3.57, "HSE06-D3(BJ)": 4.59}, "dipole_e_Å": 0.11, "other_bonds_since_the_reactants": "Hf100–H123 and O105–Si121 formed"}, {"state": "saddle 1", "is": "a saddle", "energy_eV": -1.01, "lengths_Å": {"H118–N128": 1.3, "Si121–O113": 3.05, "O113–H118": 1.21, "Si121–N128": 1.82}, "angles_deg": {"O113–H118–N128": 169, "Si121–N128–H118": 93, "H118–O113–Si121": 42, "N128–Si121–O113": 55}, "imaginary_wavenumber_per_cm": 637, "bonded_neighbours_Å": {"O113": "H118 1.21, Hf97 2.06, Hf93 2.08", "H118": "O113 1.21, N128 1.30", "Si121": "H122 1.49, H124 1.52, H123 1.72, O105 1.71, N128 1.82", "N128": "H118 1.30, C129 1.50, C126 1.51, Si121 1.82"}, "bader_charges_e": {"O113": -1.29, "H118": 0.58, "Si121": 2.88, "N128": -1.42}, "gap_eV": {"r²SCAN+rVV10": 4.15, "HSE06-D3(BJ)": 5.07}, "dipole_e_Å": 0.27, "other_bonds_since_the_reactants": "Hf100–H123 and O105–Si121 formed"}, {"state": "intermediate 1", "is": "a minimum", "energy_eV": -1.31, "lengths_Å": {"H118–N128": 1.02, "Si121–O113": 1.85, "O113–H118": 2.27, "Si121–N128": 2.03}, "other_bonds_since_the_reactants": "Hf100–H123 and O105–Si121 formed"}, {"state": "intermediate 2", "is": "a minimum", "energy_eV": -1.33, "lengths_Å": {"H118–N128": 1.02, "Si121–O113": 1.82, "O113–H118": 2.43, "Si121–N128": 2.05}, "bonded_neighbours_Å": {"O113": "Si121 1.82, Hf93 2.14, Hf97 2.14", "H118": "N128 1.02", "Si121": "H124 1.51, H122 1.53, H123 1.70, O105 1.80, O113 1.82, N128 2.05", "N128": "H118 1.02, C129 1.51, C126 1.52, Si121 2.05"}, "bader_charges_e": {"O113": -1.43, "H118": 0.47, "Si121": 2.92, "N128": -1.24}, "gap_eV": {"r²SCAN+rVV10": 3.53, "HSE06-D3(BJ)": 4.44}, "dipole_e_Å": 0.37, "other_bonds_since_the_reactants": "Hf100–H123 and O105–Si121 formed"}, {"state": "saddle 2", "is": "a saddle", "energy_eV": -1.02, "lengths_Å": {"H118–N128": 1.02, "Si121–O113": 1.66, "O113–H118": 2.46, "Si121–N128": 2.52}, "angles_deg": {"O113–H118–N128": 97, "Si121–N128–H118": 90, "H118–O113–Si121": 80, "N128–Si121–O113": 81}, "bonded_neighbours_Å": {"O113": "Si121 1.66, Hf97 2.14, Hf93 2.25", "H118": "N128 1.02", "Si121": "H122 1.46, H124 1.49, O113 1.66, O105 1.74", "N128": "H118 1.02, C129 1.49, C126 1.49"}, "bader_charges_e": {"O113": -1.49, "H118": 0.44, "Si121": 2.87, "N128": -1.17}, "gap_eV": {"r²SCAN+rVV10": 3.41, "HSE06-D3(BJ)": 4.34}, "dipole_e_Å": 0.28, "other_bonds_since_the_reactants": "Hf100–H123 and O105–Si121 formed, and Si121–H123 parted"}, {"state": "intermediate 3", "is": "a minimum", "energy_eV": -1.37, "lengths_Å": {"H118–N128": 1.02, "Si121–O113": 1.64, "O113–H118": 3.85, "Si121–N128": 4.1}, "bonded_neighbours_Å": {"O113": "Si121 1.64, Hf97 2.17, Hf93 2.28", "H118": "N128 1.02", "Si121": "H122 1.46, H124 1.49, O113 1.64, O105 1.67, Hf93 2.87", "N128": "H118 1.02, C126 1.50, C129 1.50, Hf97 2.78"}, "bader_charges_e": {"O113": -1.5, "H118": 0.42, "Si121": 2.91, "N128": -1.12}, "gap_eV": {"r²SCAN+rVV10": 3.62, "HSE06-D3(BJ)": 4.55}, "dipole_e_Å": 0.31, "other_bonds_since_the_reactants": "Hf97–N128, Hf100–H123 and O105–Si121 formed, and Si121–H123 parted"}, {"state": "saddle 3", "is": "a saddle", "energy_eV": -1.26, "lengths_Å": {"H118–N128": 1.02, "Si121–O113": 1.64, "O113–H118": 4.14, "Si121–N128": 4.11}, "angles_deg": {"O113–H118–N128": 50, "Si121–N128–H118": 127, "H118–O113–Si121": 103, "N128–Si121–O113": 60}, "bonded_neighbours_Å": {"O113": "Si121 1.64, Hf97 2.13, Hf93 2.23", "H118": "N128 1.02", "Si121": "H122 1.46, H124 1.49, O113 1.64, O105 1.68", "N128": "H118 1.02, C126 1.49, C129 1.49"}, "bader_charges_e": {"O113": -1.49, "H118": 0.42, "Si121": 2.91, "N128": -1.14}, "gap_eV": {"r²SCAN+rVV10": 3.51, "HSE06-D3(BJ)": 4.43}, "dipole_e_Å": 0.18, "other_bonds_since_the_reactants": "Hf100–H123 and O105–Si121 formed, and Si121–H123 parted"}, {"state": "intermediate 4", "is": "a minimum", "energy_eV": -1.55, "lengths_Å": {"H118–N128": 1.02, "Si121–O113": 1.72, "O113–H118": 4.33, "Si121–N128": 4.3}, "bonded_neighbours_Å": {"O113": "Si121 1.72, Hf97 2.13, Hf93 2.18", "H118": "N128 1.02", "Si121": "H124 1.48, H122 1.49, H123 1.66, O113 1.72, O105 1.79, Hf100 2.91", "N128": "H118 1.02, C126 1.49, C129 1.49"}, "bader_charges_e": {"O113": -1.46, "H118": 0.41, "Si121": 2.89, "N128": -1.12}, "gap_eV": {"r²SCAN+rVV10": 3.47, "HSE06-D3(BJ)": 4.5}, "dipole_e_Å": 0.07, "other_bonds_since_the_reactants": "Hf100–H123 and O105–Si121 formed"}, {"state": "the path's end", "is": "a minimum", "energy_eV": -1.63, "lengths_Å": {"H118–N128": 1.02, "Si121–O113": 1.71, "O113–H118": 4.65, "Si121–N128": 4.12}, "bonded_neighbours_Å": {"O113": "Si121 1.71, Hf97 2.16, Hf93 2.17", "H118": "N128 1.02", "Si121": "H124 1.49, H122 1.50, H123 1.63, O113 1.71, O105 1.83", "N128": "H118 1.02, C126 1.48, C129 1.49"}, "bader_charges_e": {"O113": -1.47, "H118": 0.46, "Si121": 2.88, "N128": -1.16}, "gap_eV": {"r²SCAN+rVV10": 3.51, "HSE06-D3(BJ)": 4.54}, "dipole_e_Å": 0.12, "other_bonds_since_the_reactants": "Hf100–H123 and O105–Si121 formed"}, {"state": "the surface after the step", "is": "a minimum", "lengths_Å": {"Si121–O113": 1.7}, "stiff_vibrations_per_cm": [1348, 1655, 2071, 2200], "bonded_neighbours_Å": {"O113": "Si121 1.70, Hf97 2.14, Hf93 2.17", "Si121": "H124 1.48, H122 1.51, H123 1.60, O113 1.70, O105 1.89"}, "bader_charges_e": {"O113": -1.47, "Si121": 2.87}, "gap_eV": {"r²SCAN+rVV10": 4.05, "HSE06-D3(BJ)": 5.01}, "band_edges_from_the_vacuum_eV": {"r²SCAN+rVV10": {"highest_filled": -6.67, "lowest_empty": -2.61}, "HSE06-D3(BJ)": {"highest_filled": -7.22, "lowest_empty": -2.21}}, "dipole_e_Å": -0.18, "other_bonds_since_the_reactants": "Hf100–H123 and O105–Si121 formed"}, {"state": "the leaving gas", "is": "a molecule of C₆H₁₅N", "lengths_Å": {"H118–N128": 1.02}, "stiff_vibrations_per_cm": [1303, 1330, 1340, 1486, 2897, 3005, 3439], "bonded_neighbours_Å": {"H118": "N128 1.02", "N128": "H118 1.02, C126 1.46, C129 1.46"}, "bader_charges_e": {"H118": 0.39, "N128": -1.14}, "homo_lumo_gap_eV": {"r²SCAN+rVV10": 5.0, "HSE06-D3(BJ)": 5.44}}]}, "structures": {"about": "Positions in Å of the reacting groups and the atoms that hold them, with the vacuum along +z. The slab is periodic in its plane, so two bonded atoms may be printed a cell apart. The minima and saddles are r²SCAN+rVV10's.", "the path's start": "Hf93 6.72 8.00 15.46; Hf97 8.83 10.58 15.75; Hf100 8.90 5.41 15.85; O105 7.27 6.42 16.79; O113 8.06 8.94 16.81; H118 8.20 8.64 17.77; Si121 7.68 6.42 18.46; H122 7.73 5.09 19.16; H123 9.21 5.91 17.76; H124 6.29 6.82 18.87; C125 7.33 7.52 21.40; C126 7.86 8.48 20.34; C127 6.79 9.47 19.89; N128 8.52 7.80 19.17; C129 10.00 7.91 19.15; C130 10.50 9.34 19.36; C131 10.68 6.96 20.12; H132 6.46 6.96 21.05; H133 8.10 6.80 21.70; H134 7.03 8.08 22.29; H135 8.65 9.06 20.82; H136 5.97 8.95 19.38; H137 7.20 10.21 19.20; H138 6.38 9.99 20.75; H139 10.30 7.61 18.14; H140 10.53 9.62 20.42; H141 9.86 10.07 18.84; H142 11.51 9.44 18.96; H143 10.38 5.92 19.93; H144 11.77 7.01 20.02; H145 10.43 7.21 21.16", "saddle 1": "Hf93 6.74 8.02 15.48; Hf97 8.81 10.54 15.76; Hf100 8.89 5.41 15.84; O105 7.27 6.41 16.79; O113 8.01 8.96 16.82; H118 8.21 8.58 17.95; Si121 7.71 6.40 18.44; H122 7.90 5.21 19.32; H123 9.23 5.98 17.76; H124 6.30 6.76 18.85; C125 7.33 7.64 21.31; C126 7.77 8.61 20.21; C127 6.62 9.49 19.73; N128 8.47 7.94 19.05; C129 9.97 8.02 19.11; C130 10.46 9.45 19.35; C131 10.59 7.06 20.11; H132 6.48 7.03 20.99; H133 8.14 6.98 21.61; H134 7.02 8.22 22.18; H135 8.52 9.27 20.65; H136 5.84 8.90 19.25; H137 6.97 10.24 19.02; H138 6.18 10.00 20.59; H139 10.29 7.72 18.11; H140 10.48 9.72 20.41; H141 9.85 10.18 18.82; H142 11.49 9.54 18.97; H143 10.23 6.03 19.95; H144 11.67 7.06 19.99; H145 10.36 7.35 21.14", "saddle 2": "Hf93 6.71 8.00 15.41; Hf97 8.83 10.56 15.78; Hf100 8.90 5.45 15.93; O105 7.35 6.63 16.92; O113 8.08 8.92 16.92; H118 9.95 9.45 18.44; Si121 7.82 7.80 18.12; H122 8.68 6.98 18.97; H123 9.67 5.83 17.60; H124 6.58 8.20 18.83; C125 7.66 10.88 20.03; C126 9.16 10.65 19.91; C127 9.84 11.76 19.12; N128 9.45 9.31 19.32; C129 10.35 8.46 20.15; C130 11.72 9.09 20.39; C131 9.66 8.06 21.44; H132 7.20 10.89 19.04; H133 7.19 10.08 20.62; H134 7.46 11.83 20.52; H135 9.58 10.66 20.92; H136 9.38 11.87 18.13; H137 10.91 11.58 18.99; H138 9.71 12.73 19.62; H139 10.50 7.55 19.55; H140 11.65 9.99 21.02; H141 12.19 9.36 19.44; H142 12.37 8.38 20.90; H143 8.68 7.62 21.24; H144 10.26 7.33 21.98; H145 9.51 8.92 22.11", "saddle 3": "Hf93 6.70 8.03 15.41; Hf97 8.82 10.61 15.89; Hf100 8.93 5.40 15.86; O105 7.46 6.62 16.85; O113 7.97 8.99 16.98; H118 11.01 11.52 18.18; Si121 8.17 7.68 17.95; H122 9.56 7.66 18.39; H123 9.51 5.68 17.62; H124 7.26 7.66 19.12; C125 8.28 12.28 19.80; C126 9.80 12.24 19.64; C127 10.36 13.56 19.14; N128 10.22 11.15 18.71; C129 10.78 9.97 19.42; C130 12.15 10.26 20.02; C131 9.82 9.43 20.48; H132 7.80 12.31 18.81; H133 7.90 11.38 20.29; H134 7.98 13.14 20.39; H135 10.24 12.06 20.63; H136 10.06 13.73 18.10; H137 11.45 13.56 19.17; H138 9.99 14.40 19.73; H139 10.91 9.20 18.66; H140 12.10 11.02 20.81; H141 12.84 10.60 19.25; H142 12.57 9.35 20.47; H143 8.81 9.30 20.08; H144 10.17 8.45 20.82; H145 9.76 10.09 21.35", "the path's end": "Hf93 6.70 8.02 15.44; Hf97 8.86 10.53 15.80; Hf100 8.84 5.42 15.85; O105 7.40 6.58 16.76; O113 8.03 8.87 16.93; H118 11.91 10.94 18.45; Si121 8.46 7.54 17.90; H122 9.68 8.20 18.47; H123 9.41 6.24 17.68; H124 7.62 7.29 19.10; C125 8.95 10.95 19.90; C126 10.39 11.41 19.71; C127 10.41 12.73 18.95; N128 11.20 10.42 18.98; C129 11.96 9.45 19.82; C130 13.25 10.09 20.35; C131 11.15 8.85 20.96; H132 8.44 10.85 18.93; H133 8.88 9.98 20.40; H134 8.39 11.68 20.50; H135 10.83 11.60 20.70; H136 10.05 12.56 17.92; H137 11.41 13.15 18.87; H138 9.76 13.47 19.42; H139 12.23 8.64 19.15; H140 13.03 10.93 21.01; H141 13.86 10.45 19.52; H142 13.84 9.36 20.92; H143 10.26 8.34 20.59; H144 11.77 8.11 21.47; H145 10.84 9.59 21.70"}, "notes_on_the_results": {"doubts": ["By saddle 2, Si121–H123 parted too. The equation doesn't show that, and the energies include it.", "By intermediate 3, Hf93–Si121, Hf100–H123 and O105–Si121 formed too. The equation doesn't show that, and the energies include it.", "The barrier counts from intermediate 2, in which a bond has already changed, and which lies 0.23 eV below the whole adsorbed gas."]}, "run_times": ["search for the step's paths with the learned potential PET-MAD and D3(BJ) (145 atoms): 7,782 s on 16 vCPUs (AMD EPYC).", "first guesses at the step's saddles with the learned potential PET-MAD and D3(BJ) (145 atoms): 659 s on 16 vCPUs (AMD EPYC).", "searches for saddles and their ends with a learned potential, and not DFT, 3 runs (145 atoms): 30 to 355 s each on one shared H100.", "turning groups about their bonds, with no energies: 4 s on 4 vCPUs (AMD EPYC).", "relaxations with a learned potential, and not DFT, 2 runs (123 to 145 atoms): 40 to 43 s each on one shared H100.", "checks of the proposed structures with the learned potential PET-MAD and D3(BJ), 2 runs (145 atoms): 142 to 507 s each on 8 vCPUs (AMD EPYC, Intel Xeon).", "r²SCAN+rVV10 relaxation in VASP, with the learned potential PET-MAD choosing the steps, 8 runs (120 to 145 atoms): 521 to 3,046 s each on 32 vCPUs (AMD EPYC, Intel Xeon).", "r²SCAN+rVV10 single point in VASP, after a rough start in RPBE, 17 runs (120 to 145 atoms): 302 to 611 s each on 32 vCPUs (AMD EPYC, Intel Xeon).", "r²SCAN+rVV10 relaxation of a molecule in VASP, with the learned potential PET-MAD choosing the steps, 3 runs (22 to 25 atoms): 228 to 618 s each on 8 vCPUs (Intel Xeon).", "r²SCAN+rVV10 single point of a molecule in VASP, after a rough start in RPBE, 3 runs (22 to 25 atoms): 157 to 354 s each on 8 vCPUs (AMD EPYC, Intel Xeon).", "r²SCAN+rVV10 search for saddles and their ends in VASP, with the learned potential PET-MAD choosing the steps, 2 runs (145 atoms): 18,942 to 23,957 s each on 32 vCPUs (Intel Xeon).", "search for the lowest product with the learned potential PET-MAD and D3(BJ) (145 atoms): 783 s on 16 vCPUs (AMD EPYC).", "rev-vdW-DF2 single point in VASP, after a rough start in RPBE, 11 runs (120 to 145 atoms): 246 to 543 s each on 16 vCPUs (AMD EPYC, Intel Xeon).", "RPBE single point in VASP, after a rough start in RPBE, 11 runs (120 to 145 atoms): 213 to 452 s each on 16 vCPUs (AMD EPYC, Intel Xeon).", "HSE06-D3(BJ) single point in VASP, after a rough start in RPBE, 11 runs (120 to 145 atoms): 944 to 1,465 s each on 32 vCPUs (AMD EPYC).", "rev-vdW-DF2 single point of a molecule in VASP, after a rough start in RPBE, 2 runs (22 to 25 atoms): 109 to 179 s each on 8 vCPUs (AMD EPYC, Intel Xeon).", "RPBE single point of a molecule in VASP, after a rough start in RPBE, 2 runs (22 to 25 atoms): 60 to 101 s each on 8 vCPUs (AMD EPYC).", "HSE06-D3(BJ) single point of a molecule in VASP, after a rough start in RPBE, 2 runs (22 to 25 atoms): 85 to 88 s each on 8 vCPUs (AMD EPYC, Intel Xeon).", "r²SCAN+rVV10 force constants by finite differences in VASP, 10 runs (120 to 145 atoms): 2,743 to 9,783 s each on 32 vCPUs (AMD EPYC, Intel Xeon).", "r²SCAN+rVV10 force constants by finite differences in VASP, 2 runs (22 to 25 atoms): 2,611 to 5,791 s each on 8 vCPUs (AMD EPYC)."]}